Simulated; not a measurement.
{"formula": "Cs2AuF4", "space_group": "P4/mmm", "property": "Bader charges", "method": {"name": "r²SCAN, with Bader's analysis of the density", "program": "our DFT code", "known_error": "In our tests on over 100 crystals, our DFT code's and VASP's mean charges of an element differed by 0.01 e in the median, and by about 0.3 e at most, in perchlorates, where our DFT code's match a calculation with all the electrons."}, "notes": ["A Bader charge is not an oxidation state: in a salt it's usually smaller, and in an alloy it also counts how the atoms share the space.", "Our own script averages the atoms' charges, and gives any maximum of the density on a bond between two like atoms of a non-metal or metalloid to those atoms.", "The values leave out spin–orbit coupling.", "The remaining notes are on the crystal's structure and ground state.", "r²SCAN can choose the wrong magnetic order, or give one to a crystal that really has none."], "caution": "The crystal's structure or ground state is in some doubt; see the notes after the results.", "values": {"mean_charges_e": {"Cs": 0.92, "Au": 1.02, "F": -0.72}, "mean_basin_volumes_Å3": {"Cs": 34.4, "Au": 22.6, "F": 16.5}}, "structure": {"cell": {"a": 6.752, "c": 3.904}, "sites": [["Cs", "2e", 0, 0.5, 0.5], ["Au", "1a", 0, 0, 0], ["F", "4j", 0.2191, 0.2191, 0]], "relaxed_in": "r²SCAN", "starting_structure": "a calculated one from the Alexandria database"}, "ground_state": {"method": "r²SCAN", "program": "our DFT code", "energy_above_hull_meV_per_atom": 39, "magnetic_order": "antiferromagnetic"}, "notes_on_the_results": {"notes": ["The basins leave out 11% of the cell, where the density is under 0.001 electrons per bohr³.", "The remaining notes are on the crystal's structure and ground state.", "Learned potentials relaxed some other structures of this formula and put them higher, and DFT didn't calculate them, so one may still be lower.", "Without a U, the gap in r²SCAN of a compound with moments on an open d shell can be several times too narrow."]}, "run_times": {"this_property": ["Our DFT code, r²SCAN single point with Bader charges (14 atoms, 5×5×5 k-mesh, spin-polarised): 31 s on 4 vCPUs (Intel Xeon)."]}}